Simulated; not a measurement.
{"formula": "CoRhAl2", "space_group": "Fm-3m", "property": "relaxed structure and formation energy", "method": {"name": "r²SCAN", "program": "dft", "known_error": "On magnetic metals in our tests, it missed measured formation enthalpies by 0.08 eV per atom and volumes by 2% on average. Its competing phases and elements may have used any of our builds. Put on one zero, their energies agreed within 0.13 meV per atom in nine of ten, but about one magnetic run in fifty ended in another state."}, "notes": ["A learned potential took the relaxation's first steps, and DFT finished it. No distortion of lower symmetry was looked for, except any that an order of spins or orbitals brings, so the crystal may be unstable against one.", "The hull is built from a list of measured and predicted phases of these elements, in the same method. Most of those were relaxed by a learned potential and then loosely by DFT, which in a few left the potential's cell as it was.", "In our tests the cohesive energies of 22 transition metals missed by 0.4 eV per atom on average, and a compound carries its elements' errors in proportion.", "The states at the Fermi level are averaged over about 0.1 eV.", "The formation energy is relative to ferromagnetic fcc Co (lower in r²SCAN than its usual form), fcc Rh and fcc Al.", "r²SCAN puts the magnetic metals Cr, Fe and Co too low in energy beside many of their compounds, so one that has been made can seem unstable, most of all where that element is among its competing phases. In our tests, the formation energies of CoSb, Co₂P, Zr₂Co, HfCo₂, FeGe, FeSi and Cr₃Si lay about 0.1 to 0.2 eV per atom above measured ones, but those of Pt's alloys with Cr or Fe (CrPt₃, FePt, FePt₃ and Fe₃Pt) lay about as far below.", "r²SCAN can give a metal moments that are too large, or that the real one lacks, and can choose the wrong order."], "values": {"formation_energy_eV_per_atom": -0.834, "energy_above_hull_meV_per_atom": 18, "cohesive_energy_eV_per_atom": 5.17, "band_gap_eV": 0.0, "states_at_fermi_level_per_eV_per_atom": 0.24, "unenhanced_sommerfeld_coefficient_mJ_per_K2_per_mol_of_atoms": 0.58, "density_g_per_cm3": 7.19, "volume_Å3_per_atom": 12.46, "magnetic_order": "antiferromagnetic", "kind_of_order_is_decided_in_this_method": true, "net_moment_μB_per_formula_unit": 0.0, "dimensions_of_bonding": 3, "is_polar": false, "nearest_neighbours_Å": {"Co–Al": 2.53, "Rh–Al": 2.53}, "neighbours": {"Co": "8 Al at 2.53 Å and 6 Rh at 2.92 Å", "Rh": "8 Al at 2.53 Å and 6 Co at 2.92 Å", "Al": "4 Rh at 2.53 Å, 4 Co at 2.53 Å and 6 Al at 2.92 Å"}, "lowest_mixture_of_other_formulas": [{"formula": "CoAl", "space_group": "Pm-3m", "share_of_atoms": 0.5, "formation_energy_eV_per_atom": -0.537, "structure_is_from": "the Materials Project"}, {"formula": "RhAl", "space_group": "Pm-3m", "share_of_atoms": 0.5, "formation_energy_eV_per_atom": -1.167, "structure_is_from": "the Materials Project"}], "energy_above_that_mixture_meV_per_atom": 18}, "structure": {"cell": {"a": 5.841}, "sites": [["Co", "4a", 0, 0, 0], ["Rh", "4b", 0.5, 0.5, 0.5], ["Al", "8c", 0.25, 0.25, 0.25]], "relaxed_in": "r²SCAN", "before_relaxation": {"source": "a calculated one from the Alexandria database", "space_group": "Fm-3m", "cell": {"a": 5.871}, "sites": [["Co", "4a", 0, 0, 0], ["Rh", "4b", 0.5, 0.5, 0.5], ["Al", "8c", 0.25, 0.25, 0.25]]}}, "notes_on_the_results": {"notes": ["Another structure of this formula, one from Alexandria in space group P4/mmm, lies 10 meV per atom below the crystal. That structure has a formation energy of −0.844 eV per atom and 12.3 Å³ per atom, and is listed with 4 atoms in its primitive cell. On its own mesh of k-points, that structure's gap is zero in r²SCAN.", "The relaxed crystal is itself among the listed phases, one built by analogy with a form of CoIrAl₂.", "Its electrons could fill whole bands, but these overlap the next by at least 1.58 eV."]}, "run_times": {"relaxation_and_ground_state": ["The learned potential PET-OMat, first guess at the structure, which DFT may not use (4 atoms): 9 s on 4 vCPUs (AMD EPYC).", "r²SCAN single point, 8 runs: from 5 s (4 atoms, 6×6×6 k-mesh, spin-polarised) to 30 s (16 atoms, 216 k-points, spin-polarised, light settings) on 4 vCPUs (Intel Xeon), summing to 1.8 min.", "r²SCAN single point, 2 runs (spin-polarised): 11 s (8 atoms, 2,048 k-points) and 33 s (16 atoms, 1,024 k-points) on 16 vCPUs (Intel Xeon).", "r²SCAN relaxation (4 atoms, 9×9×9 k-mesh, spin-polarised, 4 steps): 11 s on 4 vCPUs (Intel Xeon).", "r²SCAN relaxation, 3 runs (spin-polarised): from 9 s (8 atoms, 392 k-points, 4 steps) to 18 s (16 atoms, 200 k-points, 5 steps) on 16 vCPUs (Intel Xeon), summing to 40 s.", "r²SCAN single point (8 atoms, 432 k-points, spin-polarised, light settings): 29 s on 4 vCPUs (Intel Xeon).", "r²SCAN single point with band energies (8 atoms, 2,048 k-points, bands at 207 k-points, spin-polarised): 15 s on 16 vCPUs (Intel Xeon).", "Together these used 37 vCPU-minutes."]}}